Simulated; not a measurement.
{"formula": "C9H11BO4", "space_group": "P-1", "property": "band gap under pressure", "method": {"name": "r²SCAN+rVV10, from cells of slightly less and more volume with the shape and atoms relaxed, at 0 K", "program": "dft", "known_error": "In our tests of r²SCAN on nine mostly stiff crystals without moments, the gap's dE/d ln V was on average 1.0 eV from the measured one and its dE/dP 7 meV per GPa, though a soft crystal's error per GPa can be many times that."}, "notes": ["Its molecules, chains or layers are only weakly bound to one another, so the modulus, and any slope per GPa, is rough.", "The remaining notes are on the crystal's structure and ground state.", "In a crystal of molecules, the gap in r²SCAN+rVV10 was typically 35 to 45% narrower than by G₀W₀ in our tests."], "values": {"gap_slope_with_pressure_meV_per_GPa": -103, "gap_slope_with_log_volume_eV": 1.42, "least_direct_gap_slope_with_log_volume_eV": 1.24, "hydrostatic_bulk_modulus_GPa": 13.8}, "structure": {"cell": {"a": 5.415, "b": 8.449, "c": 10.132, "alpha": 111.26, "beta": 97.1, "gamma": 95.01}, "sites": [["C", "2i", 0.0488, 0.4747, 0.2922], ["C", "2i", 0.0795, 0.3643, 0.8471], ["C", "2i", 0.1328, 0.503, 0.8077], ["C", "2i", 0.1431, 0.7511, 0.2074], ["C", "2i", 0.2011, 0.7756, 0.7188], ["C", "2i", 0.2451, 0.3156, 0.9519], ["C", "2i", 0.2737, 0.5893, 0.3514], ["C", "2i", 0.3005, 0.167, 0.5217], ["C", "2i", 0.3206, 0.7275, 0.31], ["H", "2i", 0.1623, 0.0522, 0.4844], ["H", "2i", 0.1887, 0.8687, 0.6679], ["H", "2i", 0.2175, 0.8415, 0.8349], ["H", "2i", 0.2328, 0.0699, 0.0758], ["H", "2i", 0.2087, 0.2814, 0.5586], ["H", "2i", 0.3066, 0.5902, 0.8525], ["H", "2i", 0.288, 0.418, 0.0586], ["H", "2i", 0.3669, 0.7125, 0.6947], ["H", "2i", 0.4066, 0.5662, 0.429], ["H", "2i", 0.4205, 0.2789, 0.9143], ["H", "2i", 0.3972, 0.1656, 0.4332], ["B", "2i", 0.1263, 0.8775, 0.1299], ["O", "2i", 0.0238, 0.3447, 0.3391], ["O", "2i", 0.1058, 0.1689, 0.9622], ["O", "2i", 0.2932, 0.0099, 0.1375], ["O", "2i", 0.4697, 0.1559, 0.637]], "relaxed_in": "r²SCAN+rVV10", "starting_structure": "a measured one from the Crystallography Open Database"}, "ground_state": {"method": "r²SCAN+rVV10", "program": "dft", "energy_above_hull_meV_per_atom": 231, "band_gap_eV": 3.91, "magnetic_order": "none"}, "notes_on_the_results": {"notes": ["With 2% less and more volume (steps of 0.02 in ln V), and the shape and atoms relaxed, the pressure changes by +0.30 and −0.25 GPa, which is a bulk modulus of 13.8 GPa. Each 1% of volume changes a by 0.51%, b by 0.14% and c by 0.31%, and the angles too.", "The r²SCAN+rVV10 gap changes by −29 meV when squeezed and by +28 meV when stretched, so dE/d ln V is 1.42 eV and dE/dP is −102.6 meV per GPa.", "The least direct gap changes by −25 meV when squeezed and by +24 meV when stretched, so its dE/d ln V is 1.24 eV and its dE/dP is −89.4 meV per GPa.", "The remaining notes are on the crystal's structure and ground state.", "Its volume ends 8% smaller than in the measured structure from which it began. The calculation leaves out thermal and zero-point expansion."]}, "run_times": {"this_property": ["r²SCAN+rVV10 relaxation in a fixed cell, 11 runs (50 atoms, 112 k-points): from 16 s (1 step) to 65 s (9 steps) on 16 vCPUs (AMD EPYC), summing to 7.3 min.", "r²SCAN+rVV10 single point with band energies, 3 runs (50 atoms, 30 k-points, bands at 79 k-points): 14 to 17 s each on 16 vCPUs (AMD EPYC), summing to 45 s.", "Together these used 2.1 vCPU-hours."]}}